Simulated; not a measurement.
{"formula": "Mg30CoTiO32", "space_group": "P4/mmm", "property": "electric field gradients and quadrupole couplings", "method": {"name": "r²SCAN+U (U = 2.3 eV on Co and 1.4 eV on Ti)", "program": "dft", "known_error": "In our tests on 74 crystals, none a known magnet or with a U, 83 quadrupole couplings lay typically 10% from the measured ones, but small ones can be far off, and in four salts with nearly degenerate d orbitals Fe's Mössbauer splittings were mostly 1.6 to 3 times too large."}, "notes": ["The gradients are for atoms at rest. Vzz is the tensor's principal value of largest size. A coupling is the size of eQVzz/h, for the isotope's tabulated quadrupole moment Q (Stone, IAEA, INDC(NDS)-0833, 2021). A site's number counts its element's sites in the structure's order.", "The gradients are those of the magnetic state, whose order, uneven filling of the orbitals or slight distortion can give a site a gradient or an asymmetry that the structure's symmetry forbids. Where it makes a site's atoms differ, the largest is given. An NQR line leaves out the hyperfine field of that order, which would split it.", "The remaining notes are on the crystal's structure and ground state.", "In our tests on oxides, the gap in r²SCAN with a U missed measured ones by 0.5 eV on average, and was about as often too wide as too narrow.", "r²SCAN+U can choose the wrong magnetic order, or give one to a crystal that really has none."], "caution": "Some of these results are doubtful; see the notes after them.", "values": {"sites": {"Mg1": {"Vzz_1e21_V_per_m2": 0.28, "asymmetry": 0.0, "isotope": "25Mg", "quadrupole_coupling_size_MHz": 1.33, "highest_NQR_line_MHz": 0.398}, "Mg2": {"Vzz_1e21_V_per_m2": -0.16, "asymmetry": 0.0, "isotope": "25Mg", "quadrupole_coupling_size_MHz": 0.77, "highest_NQR_line_MHz": 0.231}, "Mg3": {"Vzz_1e21_V_per_m2": -0.43, "asymmetry": 0.62, "isotope": "25Mg", "quadrupole_coupling_size_MHz": 2.05, "highest_NQR_line_MHz": 0.578}, "Mg4": {"Vzz_1e21_V_per_m2": -1.44, "asymmetry": 0.13, "isotope": "25Mg", "quadrupole_coupling_size_MHz": 6.92, "highest_NQR_line_MHz": 2.07}, "Mg5": {"Vzz_1e21_V_per_m2": -0.185, "asymmetry": 0.05, "isotope": "25Mg", "quadrupole_coupling_size_MHz": 0.89, "highest_NQR_line_MHz": 0.267}, "Mg6": {"Vzz_1e21_V_per_m2": -0.171, "asymmetry": 0.48, "isotope": "25Mg", "quadrupole_coupling_size_MHz": 0.823, "highest_NQR_line_MHz": 0.237}, "Mg7": {"Vzz_1e21_V_per_m2": 0.146, "asymmetry": 0.79, "isotope": "25Mg", "quadrupole_coupling_size_MHz": 0.701, "highest_NQR_line_MHz": 0.192}, "Mg8": {"Vzz_1e21_V_per_m2": 0.29, "asymmetry": 0.11, "isotope": "25Mg", "quadrupole_coupling_size_MHz": 1.42, "highest_NQR_line_MHz": 0.425}, "Co": {"Vzz_1e21_V_per_m2": 3.52, "asymmetry": 0.0, "Vzz_axis": "along c (towards a neighbouring O)", "isotope": "59Co", "quadrupole_coupling_size_MHz": 35.7, "highest_NQR_line_MHz": 7.66}, "Ti": {"Vzz_1e21_V_per_m2": 2.3, "asymmetry": 0.0, "isotope": "49Ti", "quadrupole_coupling_size_MHz": 13.7, "highest_NQR_line_MHz": 2.94}, "O1": {"Vzz_1e21_V_per_m2": -0.19, "asymmetry": 0.0, "isotope": "17O", "quadrupole_coupling_size_MHz": 0.118, "highest_NQR_line_MHz": 0.035}, "O2": {"Vzz_1e21_V_per_m2": 0.178, "asymmetry": 0.0, "isotope": "17O", "quadrupole_coupling_size_MHz": 0.11, "highest_NQR_line_MHz": 0.033}, "O3": {"Vzz_1e21_V_per_m2": 0.22, "asymmetry": 0.63, "isotope": "17O", "quadrupole_coupling_size_MHz": 0.138, "highest_NQR_line_MHz": 0.039}, "O4": {"Vzz_1e21_V_per_m2": 0.29, "asymmetry": 0.78, "isotope": "17O", "quadrupole_coupling_size_MHz": 0.181, "highest_NQR_line_MHz": 0.05}, "O5": {"Vzz_1e21_V_per_m2": 0.049, "asymmetry": 0.73, "isotope": "17O", "quadrupole_coupling_size_MHz": 0.03, "highest_NQR_line_MHz": 0.008}, "O6": {"Vzz_1e21_V_per_m2": 0.91, "asymmetry": 0.06, "isotope": "17O", "quadrupole_coupling_size_MHz": 0.566, "highest_NQR_line_MHz": 0.17}, "O7": {"Vzz_1e21_V_per_m2": -0.99, "asymmetry": 0.97, "isotope": "17O", "quadrupole_coupling_size_MHz": 0.613, "highest_NQR_line_MHz": 0.163}, "O8": {"Vzz_1e21_V_per_m2": 0.195, "asymmetry": 0.55, "isotope": "17O", "quadrupole_coupling_size_MHz": 0.121, "highest_NQR_line_MHz": 0.034}}}, "structure": {"cell": {"a": 8.435, "c": 8.42}, "sites": [["Mg", "1a", 0, 0, 0], ["Mg", "1b", 0, 0, 0.5], ["Mg", "2e", 0, 0.5, 0.5], ["Mg", "2f", 0, 0.5, 0], ["Mg", "4j", 0.2519, 0.2519, 0], ["Mg", "4k", 0.2485, 0.2485, 0.5], ["Mg", "8s", 0.2499, 0, 0.2489], ["Mg", "8t", 0.2483, 0.5, 0.2448], ["Co", "1c", 0.5, 0.5, 0], ["Ti", "1d", 0.5, 0.5, 0.5], ["O", "2g", 0, 0, 0.2509], ["O", "2h", 0.5, 0.5, 0.2666], ["O", "4i", 0, 0.5, 0.2522], ["O", "4l", 0.2487, 0, 0], ["O", "4m", 0.2499, 0, 0.5], ["O", "4n", 0.239, 0.5, 0], ["O", "4o", 0.2491, 0.5, 0.5], ["O", "8r", 0.2508, 0.2508, 0.2504]], "relaxed_in": "r²SCAN+U (U = 2.3 eV on Co and 1.4 eV on Ti)", "starting_structure": "a calculated one from the Materials Project"}, "ground_state": {"method": "r²SCAN+U", "program": "dft", "energy_above_hull_meV_per_atom": 40, "magnetic_order": "ferromagnetic", "kind_of_order_is_decided_in_this_method": false}, "notes_on_the_results": {"notes": ["By Löwdin's projections, Co's d orbitals hold 7.95 electrons, and dxy + dx²−y² − (dxz + dyz)/2 − dz² is +0.04, with z along the axis of Vzz. These counts move charge from anions to cations, so they compare only between sites with like neighbours, and to about 0.03 electron. A positive imbalance makes Vzz more positive, but uneven p orbitals, which aren't counted, often outweigh it.", "Where the asymmetry is near 1, Vzz's sign and axis say little.", "The remaining notes are on the crystal's structure and ground state.", "The lowest calculated mixture of competing phases rests on the fitted energy of Co, with which that metal's compounds are usually off by 0.1 eV for each of its atoms, and seldom by over 0.3. Alloys and other metal-rich compounds of Co are left out in r²SCAN+U, and one of them might lower the mixture.", "The magnetic order is undecided, since the lowest states are too close to rank with confidence.", "The gap depends on the order: in r²SCAN+U and on the same k-points, another state, with opposed spins and no net moment, has a gap that is 0.05 eV wider.", "The electrons with a U may settle in several states, and this is the lowest that a search found in this cell."]}, "run_times": {"this_property": ["r²SCAN+U single point with electric field gradients (64 atoms, 128 k-points, spin-polarised): 3.1 min on 16 vCPUs (Intel Xeon).", "r²SCAN+U single point (64 atoms, 128 k-points, spin-polarised): 3.2 min on 16 vCPUs (Intel Xeon).", "Together these used 1.7 vCPU-hours."]}}